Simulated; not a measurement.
{"formula": "CoSnBr6", "space_group": "C2/c", "property": "relaxed structure and formation energy", "method": {"name": "r²SCAN+U+rVV10 (U = 2.3 eV on Co)", "program": "dft", "known_error": "On oxides and halides with a U in our tests, it missed measured formation enthalpies by 0.03 eV per atom and volumes by 2% on average. Its competing phases and elements may have used any of our builds. Put on one zero, their energies agreed within 0.13 meV per atom in nine of ten, but about one magnetic run in fifty ended in another state."}, "notes": ["A learned potential took the relaxation's first steps, and DFT finished it. No distortion of lower symmetry was looked for, except any that an order of spins or orbitals brings, so the crystal may be unstable against one.", "The values with spin–orbit coupling rest on a further run, with no atom moved and the spins started along c. All the others leave it out.", "The hull is built from a list of measured and predicted phases of these elements, in the same method. Most of those were relaxed by a learned potential and then loosely by DFT, which in a few left the potential's cell as it was.", "The energies of the metals with a U, and of O₂, F₂ and Cl₂, each have a shift that is fitted to measured formation enthalpies.", "A label such as Br1 counts that element's sites, in the structure's order.", "The crystal's structure is within 0.1 Å of space group P-31c.", "Through its 6 Br, Co shares edges with 3 Sn. Through its 6 Br, Sn shares edges with 3 Co.", "Our list of phases has no other structure of this formula, so none was compared.", "In our tests on five chlorides and bromides, the gap in r²SCAN with a U was up to 1.5 eV too narrow.", "r²SCAN+U+rVV10 can choose the wrong magnetic order, or give one to a crystal that really has none.", "With a U, an order of the d orbitals can distort a crystal far more than it really does."], "caution": "Some of these results are doubtful; see the notes after them.", "values": {"formation_energy_eV_per_atom": -0.729, "energy_above_hull_meV_per_atom": 0, "band_gap_eV": 2.16, "gap_is_direct": false, "least_direct_gap_eV": 2.22, "density_g_per_cm3": 4.73, "volume_Å3_per_atom": 28.81, "magnetic_order": "antiferromagnetic", "kind_of_order_is_decided_in_this_method": true, "net_moment_μB_per_formula_unit": 0.0, "formation_energy_with_spin_orbit_eV_per_atom": -0.725, "band_gap_with_spin_orbit_eV": 2.06, "dimensions_of_bonding": 2, "is_polar": false, "nearest_neighbours_Å": {"Co–Br": 2.6, "Sn–Br": 2.62}, "neighbours": {"Co": "6 Br at 2.60 Å [CoBr₆ octahedron]", "Sn": "6 Br (4 at 2.62 and 2 at 2.63 Å) [SnBr₆ octahedron, angles 87 to 93°]", "Br1": "1 Co at 2.60 Å and 1 Sn at 2.62 Å (Co–Br–Sn 93°)", "Br2": "1 Co at 2.60 Å and 1 Sn at 2.62 Å (Co–Br–Sn 93°)", "Br3": "1 Co at 2.60 Å and 1 Sn at 2.63 Å (Co–Br–Sn 93°)"}, "shortest_distances_of_other_pairs_Å": {"Co–Sn": 3.78}, "lowest_mixture_of_other_formulas": [{"formula": "SnBr4", "space_group": "P2_1/c", "share_of_atoms": 0.625, "formation_energy_eV_per_atom": -0.744, "structure_is_from": "the Materials Project"}, {"formula": "CoBr2", "space_group": "P-3m1", "share_of_atoms": 0.375, "formation_energy_eV_per_atom": -0.679, "structure_is_from": "the Materials Project"}], "energy_above_that_mixture_meV_per_atom": -9}, "structure": {"cell": {"a": 6.527, "b": 11.377, "c": 12.416, "beta": 90.37}, "sites": [["Co", "4e", 0, 0.0005, 0.25], ["Sn", "4e", 0, 0.3334, 0.25], ["Br", "8f", 0.149, 0.1656, 0.3723], ["Br", "8f", 0.1721, 0.1582, 0.8709], ["Br", "8f", 0.177, 0.4934, 0.3713]], "relaxed_in": "r²SCAN+U+rVV10 (U = 2.3 eV on Co)", "before_relaxation": {"source": "a calculated one, made by putting other elements into a structure from the Materials Project or the Crystallography Open Database and relaxing it with the learned potential PET-OMat", "space_group": "P-31c", "cell": {"a": 6.734, "c": 14.41}, "sites": [["Co", "2a", 0, 0, 0.25], ["Sn", "2c", "1/3", "2/3", 0.25], ["Br", "12i", 0.0236, 0.326, 0.1454]]}}, "notes_on_the_results": {"notes": ["The crystal's relaxation began in space group P-31c with 16 atoms in the primitive cell, and didn't keep that symmetry.", "The strongest bonds, judged by their lengths, form layers, and the shortest contact between those is Br–Br at 3.83 Å.", "The formation energy is relative to Co's fitted energy, grey Sn and solid Br₂.", "Occupations of the d shells' natural orbitals, out of 1 for each spin, with U = 2.3 eV on Co: Co, majority 1.00 × 5 and minority 0.99 × 2, 0.15 × 2, 0.03.", "The electrons with a U may settle in several states, and this is the lowest that a search found in this cell. The orbitals with a U have less symmetry than the starting structure, and the atoms were free to follow.", "The band gap is indirect, from Γ to the zone-boundary point k = (0, 1, 0.5). The least direct gap lies at Γ. Here k is in the reciprocal axes of the conventional cell."]}, "run_times": {"relaxation_and_ground_state": ["The learned potential PET-OMat, first guess at the structure, which DFT may not use (16 atoms): 9 s on 4 vCPUs (AMD EPYC).", "r²SCAN+U+rVV10 single point (16 atoms, 32 k-points, spin-polarised): 83 s on 4 vCPUs (Intel Xeon).", "r²SCAN+U+rVV10 search for the lowest filling of the orbitals, 4 runs (16 atoms, spin-polarised, light settings): from 29 s (9 k-points) to 12 min (12 k-points) on 4 vCPUs, summing to 24 min.", "r²SCAN+U+rVV10 single point, 12 runs (16 atoms): from 8 s (18 k-points, light settings) to 75 s (32 k-points, spin-polarised) on 4 vCPUs, summing to 7.5 min.", "r²SCAN+U+rVV10 single point, 17 runs (spin-polarised): from 5 s (16 atoms, 24 k-points, light settings) to 40 s (32 atoms, 25 k-points, light settings) on 16 vCPUs, summing to 5.2 min.", "r²SCAN+U+rVV10 relaxation, 6 runs (16 atoms, spin-polarised): from 13 s (24 k-points, 2 steps) to 61 s (24 k-points, 6 steps) on 16 vCPUs (Intel Xeon), summing to 3.8 min.", "r²SCAN+U+rVV10 single point with band energies, 4 runs (16 atoms, spin-polarised): from 7 s (18 k-points, bands at 9 k-points) to 60 s (108 k-points, bands at 50 k-points) on 16 vCPUs, summing to 2.0 min.", "r²SCAN+U+rVV10+SOC single point with band energies (16 atoms, 18 k-points, bands at 9 k-points): 51 s on 16 vCPUs (Intel Xeon).", "Together these used 5.3 vCPU-hours."]}}